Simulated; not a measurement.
{"formula": "Na2AgZrF8", "space_group": "Cmmm", "property": "band gap", "method": {"name": "HSE06, without phonons or spin–orbit coupling", "program": "dft", "known_error": "We have no test on such magnets, and in our tests on 44 magnetic insulators of 3d metals HSE06 missed the measured gap by 0.7 eV on average."}, "notes": ["Whether the gap is direct is judged in the zone of the magnetic cell, which is twice as large as the crystal's primitive cell and folds its bands.", "The remaining notes are on the crystal's structure and ground state.", "r²SCAN can choose the wrong magnetic order, or give one to a crystal that really has none."], "values": {"band_gap_eV": 3.05, "gap_type": "indirect, but nearly direct", "least_direct_gap_eV": 3.08, "sizes_of_the_largest_moments_within_atomic_spheres_μB": {"Ag": 0.58, "F": 0.12}}, "structure": {"cell": {"a": 6.938, "b": 7.244, "c": 7.018}, "sites": [["Na", "4k", 0, 0, 0.245], ["Ag", "2b", 0.5, 0, 0], ["Zr", "2c", 0.5, 0, 0.5], ["F", "4g", 0.2108, 0, 0], ["F", "4h", 0.2112, 0, 0.5], ["F", "8n", 0, 0.3128, 0.2855]], "relaxed_in": "r²SCAN", "starting_structure": "a calculated one from the Alexandria database"}, "ground_state": {"method": "r²SCAN", "program": "dft", "energy_above_hull_meV_per_atom": 53, "band_gap_eV": 1.33, "magnetic_order": "antiferromagnetic"}, "run_times": {"this_property": ["HSE06 single point with band energies (24 atoms, 24 k-points, bands at 4 k-points, spin-polarised): 1.7 min on 16 vCPUs (Intel Xeon)."]}}